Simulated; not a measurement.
{"formula": "CdCr2Se4", "space_group": "Fd-3m", "property": "each d shell's own U and V, and the gap and moments with them", "method": {"name": "linear response for U and V in r²SCAN, starting from the crystal as relaxed in r²SCAN", "program": "dft", "settings": {"element": "Cr"}, "run_in": "r²SCAN+U+V", "as_run": ["The DFT code calculated U and V by linear response in r²SCAN, from small finite shifts of the levels, in the ground state's magnetic order and with no atom moved, and repeated that until they were self-consistent."], "by_quantity": ["band gap, spin moment of Cr: r²SCAN with its own U and V"], "in_general": "U, the repulsion within a d shell, and V, that with the ligands' p shells, come from their occupations' response to shifted levels, self-consistently in r²SCAN, on the ground state's structure and magnetic order. A U belongs to its functional and orbitals, here the 2+ ions'. Gaps missed measured ones by 0.4 eV on average in chlorides, bromides and chalcogenides, and 1 in oxides. MnF₂'s is over 3 eV too narrow. The DFT code calculates the states, their responses and each U and V. Our own scripts take means, gaps and orbitals' shares from its outputs, and the middle of any V that it gives only as a range.", "caveats": ["U and V are calculated, but the orbitals on which they act were chosen here partly for giving gaps nearer to some measured ones, perhaps including this crystal's."]}, "notes": ["The DFT code calculated U and V by linear response in r²SCAN, from small finite shifts of the levels, in the ground state's magnetic order and with no atom moved, and repeated that until they were self-consistent."], "structure": {"origin_choice": 2, "cell": {"a": 10.81}, "sites": [["Cd", "8a", 0.125, 0.125, 0.125], ["Cr", "16d", 0.5, 0.5, 0.5], ["Se", "32e", 0.2646, 0.2646, 0.2646]], "relaxed_in": "r²SCAN", "starting_structure": "a measured one from the Crystallography Open Database"}, "values": {"mean_U_by_linear_response_in_r²SCAN_in_eV": 5.95, "mean_V_to_the_ligands_by_linear_response_in_r²SCAN_in_eV": 0.42, "band_gap_by_r²SCAN+U+V_in_eV": 0.52, "band_gap_by_r²SCAN+U_with_its_own_U_and_no_V_in_eV": 0.33, "largest_moment_of_an_atom_by_r²SCAN+U+V_in_μB": 3.32}, "notes_on_the_results": {"notes": ["U: Cr 5.95 eV. V: Cr–Se 0.42 eV at 2.55 Å.", "Raising the d levels of one Cr atom drives electrons out of its shell at 0.302 per eV with the potential held, and at 0.112 once the other electrons have responded. U is roughly the difference of those two rates' reciprocals.", "Occupations of the natural d orbitals, out of 1: Cr, 4.30 electrons, majority 0.99 × 3, 0.50 × 2 and minority 0.14 × 2, 0.02 × 3.", "Band gap: U and V give 0.52 eV, the same U alone gives 0.33 eV, and plain r²SCAN gives 0.88 eV. A U lowers any orbital that bonding has more than half filled, even a formally empty one, and so can narrow a gap.", "Moments within atomic spheres, with U and V, with the same U alone and with neither, in turn: Cr 3.32, 3.38 and 2.96 μB.", "Within 0.3 eV of the k-mesh's band edges, the valence band is 96% Se p, and the conduction band 62% Cr d, 19% Se p and 19% other orbitals. Here d is counted on the 2+ ions' orbitals, and the other orbitals are all the rest, such as s bands and the other cations' empty shells.", "The valence band's top has the majority spin, by 0.28 eV, and the conduction band's bottom has the majority spin, by 1.17 eV."]}, "run_times": {"this_calculation": ["r²SCAN+U+V self-consistent Hubbard parameters by finite-difference linear response in the cell and a supercell, with ground states and bands (112 atoms, 1 k-point, spin-polarised): 6.0 min on 60 vCPUs (AMD EPYC)."]}}